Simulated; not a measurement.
{"formula": "Co3Ge", "space_group": "Cmcm", "property": "Bader charges", "method": {"name": "r²SCAN, with Bader's analysis of the density", "program": "our DFT code", "known_error": "In our tests on over 100 crystals, our DFT code's and VASP's mean charges of an element differed by 0.01 e in the median, and by about 0.3 e at most, in perchlorates, where our DFT code's match a calculation with all the electrons."}, "notes": ["Sites are numbered by element in the order of the structure's list, and are given only where an element's atoms differ by 0.05 e or more.", "A Bader charge is not an oxidation state: in a salt it's usually smaller, and in an alloy it also counts how the atoms share the space.", "Our own script averages the atoms' charges, and gives any maximum of the density on a bond between two like atoms of a non-metal or metalloid to those atoms.", "Electrons between the atoms, as in an electride, count as an atom's unless the density has a maximum there.", "The remaining notes are on the crystal's structure and ground state.", "r²SCAN puts the magnetic metals Cr, Fe and Co too low in energy beside many of their compounds, so one that has been made can seem unstable, most of all where that element is among its competing phases.", "r²SCAN can give a metal moments that are too large, or that the real one lacks, and can choose the wrong order."], "values": {"mean_charges_e": {"Co": -0.01, "Ge": 0.02}, "charges_of_unlike_sites_e": {"Co1": 0.15, "Co2": -0.08}, "mean_basin_volumes_Å3": {"Co": 10.8, "Ge": 12.8}}, "structure": {"cell": {"a": 6.019, "b": 7.812, "c": 3.842}, "sites": [["Co", "4c", 0, 0.1068, 0.25], ["Co", "8g", 0.2311, 0.3816, 0.25], ["Ge", "4c", 0, 0.6532, 0.25]], "relaxed_in": "r²SCAN", "starting_structure": "a calculated one from the Open Quantum Materials Database"}, "ground_state": {"method": "r²SCAN", "program": "our DFT code", "energy_above_hull_meV_per_atom": 60, "magnetic_order": "ferromagnetic"}, "notes_on_the_results": {"notes": ["The remaining notes are on the crystal's structure and ground state.", "Another structure of this formula, one built by analogy with a form of Fe₃Ge, in space group Fm-3m, lies 25 meV per atom below the crystal."]}, "run_times": {"this_property": ["Our DFT code, r²SCAN single point with Bader charges (8 atoms, 1,000 k-points, spin-polarised): 29 s on 16 vCPUs (AMD EPYC)."]}}